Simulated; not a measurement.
{"formula": "YPdSb", "space_group": "F-43m", "property": "point defect", "of": {"defect": "As on Sb's site"}, "method": {"name": "HSE06 supercell at one k-point, with the atoms held where r²SCAN left them after a search in PBEsol, and corrected for its size", "program": "VASP 6.6.1, with our DFT code for the band gap and the permittivities, and pydefect 0.10.1 for the correction"}, "notes": ["An electron that might trap itself beside it wasn't sought. Only the nearest neighbours are listed, so longer bonds may be left out."], "caution": "The crystal's structure or ground state is in some doubt; see the notes after the results.", "values": {"host_band_gap_eV": 0.43, "stable_charges": [0], "transition_levels": []}, "structure": {"cell": {"a": 6.575}, "sites": [["Y", "4a", 0, 0, 0], ["Pd", "4c", 0.25, 0.25, 0.25], ["Sb", "4b", 0.5, 0.5, 0.5]], "relaxed_in": "r²SCAN", "starting_structure": "a calculated one from the Materials Project"}, "ground_state": {"method": "r²SCAN", "program": "our DFT code", "energy_above_hull_meV_per_atom": 0, "magnetic_order": "none"}, "notes_on_the_results": {"notes": ["Charges from +2 to −2 were calculated, in a supercell of 48 atoms whose images lie 11.4 Å apart. There, at one mean-value k-point, away from Γ, VASP relaxed 15 defect structures with PBEsol, and then, with r²SCAN, the best at each charge that the defect held. A relaxation stops, often at its first step in the second functional, once it is predicted to gain under 4 meV more in the first or 8 meV in the second, and that gain is counted. One that runs out of steps may have up to 50 meV left. The size correction (after Kumagai and Oba) uses a static permittivity of 18.0.", "VASP then ran HSE06 on one of the defect's structures and on the perfect cell, with the atoms held. Those are the states that were stable in r²SCAN or might become so, and the hybrid hasn't tested any other charge. The valence-band top is the perfect cell's highest level, moved by r²SCAN's step from its k-point to the true top, and the gap of 0.4 eV is HSE06's by our DFT code. These values leave out spin–orbit coupling, which narrows the ground state's gap by 0.08 eV.", "The defect is neutral at every Fermi level, with no level found in the gap. No positive state was found to be stable in the gap. No negative state was found to be stable in the gap.", "Counting from the valence-band top, the study from r²SCAN's energies, in the same gap, has no level in the gap.", "At a charge of 0, it has 4 Pd at 2.83 Å and 6 Y at 3.24 Å, where Sb had 4 Pd at 2.85 Å and 6 Y at 3.29 Å.", "The remaining notes are on the crystal's structure and ground state.", "Without spin–orbit coupling, a narrow gap in r²SCAN of a compound of Sb, Te, Hg or Tl can be too wide as well as too narrow."], "on_the_method": {"known_error": "This sort of defect wasn't checked systematically, but donors' levels deeper than 0.1 eV were 0.3 eV from measured ones on average, and anion vacancies' 0.5 eV."}}, "run_times": {"this_property": ["Our DFT code, r²SCAN single point (3 atoms, 5×5×5 k-mesh): 2 s on 4 vCPUs (AMD EPYC 9R45).", "Our DFT code, HSE06 single point with band energies (3 atoms, 6×6×6 k-mesh, bands at 1 k-point): 12 s on 16 vCPUs (AMD EPYC).", "Our DFT code, r²SCAN single point with band energies (3 atoms, 7×7×7 k-mesh, bands at 4 k-points): 3 s on 4 vCPUs (AMD EPYC).", "Our DFT code, r²SCAN DFPT Γ-point phonons, permittivity and Born charges with their ground state (3 atoms, 7×7×7 k-mesh, further k-points of its own for the field's response): 26 s on 4 vCPUs (AMD EPYC).", "pydefect, finite-size charge corrections, 12 runs: 2 s each on 4 vCPUs (Intel Xeon), summing to 24 s.", "Its runs, timed or not, include those on the perfect crystal, and the semilocal search for the defect's structures."]}}